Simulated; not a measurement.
{"property": "XPS core-level shifts at a defect", "host": "Hf₀.₅Zr₀.₅O₂ in hafnia's polar orthorhombic form, with Hf and Zr in alternate (001) planes", "formula": "HfZrO4", "space_group": "Pc", "defect": "Sc on a site of Hf", "symbol": "Sc_Hf(-1)", "charge": -1, "series": ["Core-level shifts of the host's atoms around a guest on a site of Hf in Hf₀.₅Zr₀.₅O₂ in hafnia's polar orthorhombic form, with Hf and Zr in alternate (001) planes"], "method": "Every value is calculated by DFT, and not measured, in the plane-wave PAW program VASP 6.6.1. The cell has 144 sites, on a lattice from r²SCAN in our DFT code, with one mean-value k-point, a cutoff of 410 eV and the PAW files Hf_sv_GW, O, Sc_sv and Zr_sv. The start is the lowest state of this charge in an earlier search of many sites, shapes and spins, in r²SCAN and HSE06. Its relaxation is in the meta-GGA r²SCAN, as a closed shell. That state's bonds, charges and core levels are used to choose at most three atoms, within 5.5 Å of the defect. On that structure, r²SCAN, the screened hybrid HSE06 and the GGA PBEsol give each one's binding energy as the difference of two total energies (ΔSCF), without and with a whole core hole. Its electron leaves the cell, the valence electrons relax, and the atoms and the other core electrons are held. The hole has no spin, and there is no spin–orbit coupling. Such an energy holds a constant of the PAW file, so only its shift is given, from a reference in the same supercell. Our own code aligns each cell with the perfect one by its far atoms' core levels, and takes out the potential of a charged defect's images, as Kumagai and Oba's point charges (Phys. Rev. B 89, 195205) in the crystal's calculated static permittivity. Bader charges are from critic2, with the smooth valence density summed in the whole density's basins, so they can differ from all-electron ones. The warm-ups start from neutral atoms' density, which in a charged cell draws a harmless warning from VASP's mixer (BRMIX).", "definitions": "A positive shift is to a higher binding energy. It's that between two peaks of one sample, with one Fermi level, in the limit of few defects. A defect that moves the Fermi level also moves all the peaks together, which isn't counted. A charged defect's own potential is counted, with no screening by free carriers or by a nearby defect of the other sign. The initial-state part is from the Kohn–Sham core level in the ground state, and the screening part is the rest, which is negative where the electrons screen the hole better than at the reference. The final state is the one that an SCF with a closed shell reached, and there are no satellites, widths or intensities. Few atoms lie beside a dilute defect, so a shift doesn't show that its peak could be seen. A small v is a vacancy.", "lab_check": "This method missed its lab check, whose mark was a mean miss of 25%. On 36 shifts of a host's atom with one or two known bonds changed, r²SCAN's mean miss was 0.63 eV, or 56% of the measured shifts' mean size (59% in HSE06 and 52% in PBEsol). Of the 34 that were measured at 0.3 eV or more, it gave 33 the right sign and 1 almost no shift, but it gave the smaller shift of Si–H in silicon the wrong sign. All are lines of O, C, Si, Ge or As, so no metal's line was checked, and none was measured at a lone defect in a bulk crystal. They are of the same bond at a surface, at an interface or in a film, where its strain, screening and charge differ. Our shift was too large in 13 of the 14 where our defect was charged (mostly O–H), and too small in 15 of the 22 where it was neutral. On 6 shifts between two forms of a guest, mostly in heavily doped or implanted samples, r²SCAN's mean miss was 2.55 eV (89%), with every sign right. Most of that miss is from two shifts in SiO₂ between forms of opposite charge, which it made about 2.5 times too large.", "known_error": "In our tests in r²SCAN, a cell about twice as large moved 35 shifts at 16 charged defects by a mean 0.02 eV (1.5% of their mean size) and at most 0.08, and 12 shifts at 6 neutral ones by a mean 0.04 eV (6%) and at most 0.15, at a deep defect in silicon. A cutoff of 600 eV with harder PAW files for the light elements moved 20 shifts by a mean 0.01 eV (0.7%). Like atoms' core levels in the perfect cells differ by up to 0.04 eV, and mostly by under 0.01, so a shift of under 0.1 eV means little. Searching 61 defects again, with three times the random moves, found a lower state at 7 of their 183 stable charges (4%).", "notes": ["Sc's own line isn't given, as this defect is the reference for Sc's other forms in this crystal.", "In our tests on a few gas molecules, this PAW file for Hf, with its frozen core, made Hf 4f shifts from the HfO₂ molecule's line about 0.3 eV (19%) larger than all-electron ΔSCF's in PySCF."], "lines": [{"line": "O 1s", "atom": "O6", "which": "the O whose bonds the defect changes most, or one of several such, which is on or near a site of its own, 2.2 Å from the nearest part of the defect", "neighbours_in_r²SCAN": "2 Zr at 2.10 to 2.24 Å, 1 Hf at 2.19 Å and 1 Sc at 2.19 Å", "Bader_charge_in_r²SCAN_e": -1.35, "against": "the line of O on the same kind of site in the perfect crystal", "shift_eV": {"r²SCAN": -0.43, "HSE06": -0.44, "PBEsol": -0.41}, "shift_from_the_mean_line_of_all_its_sites_eV": {"r²SCAN": -0.2, "HSE06": -0.19, "PBEsol": -0.18}, "agreement_between_methods": "The three methods agree on the sign. They span 0.03 eV, or 7% of their mean size.", "parts_in_r²SCAN_eV": {"initial_state": -0.39, "screening": -0.04}, "alignment_and_images_included_in_r²SCAN_eV": -0.2, "reference_sites_in_r²SCAN": [{"share": 0.25, "neighbours": "2 Hf at 2.12 to 2.24 Å and 2 Zr at 2.15 to 2.26 Å", "Bader_charge_e": -1.34, "shift_from_the_mean_eV": 0.21}, {"is_this_atom's": true, "share": 0.25, "neighbours": "2 Hf at 2.13 to 2.25 Å and 2 Zr at 2.13 to 2.26 Å", "Bader_charge_e": -1.34, "shift_from_the_mean_eV": 0.23}, {"share": 0.25, "neighbours": "2 Hf at 2.04 to 2.13 Å and 1 Zr at 2.17 Å", "Bader_charge_e": -1.32, "shift_from_the_mean_eV": -0.22}, {"share": 0.25, "neighbours": "2 Zr at 2.04 to 2.16 Å and 1 Hf at 2.13 Å", "Bader_charge_e": -1.32, "shift_from_the_mean_eV": -0.22}]}, {"line": "Zr 3d", "atom": "Zr17", "which": "of the Zr at and around the defect, the one with the largest initial-state shift, which is on or near a site of its own, 3.7 Å from the nearest part of the defect", "neighbours_in_r²SCAN": "7 O at 2.01 to 2.28 Å", "Bader_charge_in_r²SCAN_e": 2.66, "against": "the line of Zr in the perfect crystal", "shift_eV": {"r²SCAN": -0.22, "HSE06": -0.23, "PBEsol": -0.21}, "agreement_between_methods": "The three methods agree on the sign. They span 0.02 eV, or 9% of their mean size.", "parts_in_r²SCAN_eV": {"initial_state": -0.22, "screening": 0.0}, "alignment_and_images_included_in_r²SCAN_eV": -0.19, "reference_sites_in_r²SCAN": [{"neighbours": "7 O at 2.04 to 2.26 Å", "Bader_charge_e": 2.67}]}, {"line": "Hf 4f", "atom": "Hf16", "which": "of the Hf at and around the defect, the one with the largest initial-state shift, which is on or near a site of its own, 3.5 Å from the nearest part of the defect", "neighbours_in_r²SCAN": "7 O at 2.05 to 2.26 Å", "Bader_charge_in_r²SCAN_e": 2.65, "against": "the line of Hf in the perfect crystal", "shift_eV": {"r²SCAN": -0.21, "HSE06": -0.21, "PBEsol": -0.2}, "agreement_between_methods": "The three methods agree on the sign. They span 0.01 eV, or 5% of their mean size.", "parts_in_r²SCAN_eV": {"initial_state": -0.21, "screening": 0.0}, "alignment_and_images_included_in_r²SCAN_eV": -0.19, "reference_sites_in_r²SCAN": [{"neighbours": "7 O at 2.04 to 2.25 Å", "Bader_charge_e": 2.66}]}], "structure_in_r²SCAN": {"shape": "One Sc lies on a 7-fold site of Hf, with 7 O at 2.07 to 2.33 Å.", "largest_force_eV_per_Å": 0.03, "triplet_above_the_closed_shell_at_this_structure_and_k_point_eV": 4.59, "nearest_and_most_shifted_atoms": {"columns": "atom, x, y and z (Å from the defect's middle), Bader charge (e), and initial-state shift (eV; Hf 4f, O 1s and Zr 3d) from its own site in the perfect crystal, or for one of the defect's own atoms from its reference", "rows": ["Sc1 0.000 0.000 0.000 +2.12 –", "O2 -0.929 -1.684 -0.758 -1.32 -0.38", "O3 -1.416 1.008 1.250 -1.34 -0.36", "O4 0.530 -0.993 1.840 -1.32 -0.31", "O5 1.736 -1.036 -0.780 -1.32 -0.31", "O6 1.078 1.405 -1.290 -1.35 -0.39", "O7 1.254 1.395 1.264 -1.33 -0.30", "O8 -1.624 1.047 -1.306 -1.33 -0.32", "O9 -2.126 -1.698 1.799 -1.32 -0.14", "Zr10 2.279 0.003 2.509 +2.66 -0.20", "Zr11 2.286 0.000 -2.543 +2.67 -0.19", "Zr12 -0.339 2.349 2.497 +2.66 -0.18", "Zr13 -0.321 2.352 -2.538 +2.67 -0.19", "O14 0.520 -0.990 -3.319 -1.32 -0.15", "Hf15 2.609 2.343 -0.033 +2.65 -0.17", "Hf16 -2.632 2.352 -0.020 +2.65 -0.21", "Zr17 -0.334 -2.671 2.522 +2.66 -0.22"]}, "primitive_cell_Å": ["0.0000 5.0511 0.0000", "-0.0077 0.0000 5.0781", "5.2654 0.0000 -0.0080"], "supercell_matrix": [[-2, 1, -1], [1, -2, -1], [-1, -2, 1]], "nearest_image_Å": 12.5}, "run_times": ["r²SCAN relaxation in VASP, with core levels and a triplet's single point (144 atoms): 953 s on 16 vCPUs (Intel Xeon).", "r²SCAN relaxation of the perfect cell in VASP, with core levels (144 atoms): 748 s on 16 vCPUs (AMD EPYC).", "r²SCAN single point in VASP, and its Bader charges in critic2, 2 runs (144 atoms): 243 to 280 s each on 16 vCPUs (AMD EPYC, Intel Xeon).", "r²SCAN single points without a core hole and with each, in VASP, from a semilocal warm-up, 4 runs (144 atoms): 438 to 1,071 s each on 16 vCPUs (AMD EPYC, Intel Xeon).", "HSE06 single point without a core hole, in VASP, from a semilocal warm-up, 2 runs (144 atoms): 1,276 to 1,552 s each on 16 vCPUs (AMD EPYC).", "HSE06 single point with a core hole, in VASP, from a semilocal warm-up, 9 runs (144 atoms): 953 to 2,010 s each on 16 vCPUs (AMD EPYC, Intel Xeon).", "PBEsol single points without a core hole and with each, in VASP, from a semilocal warm-up, 4 runs (144 atoms): 208 to 900 s each on 16 vCPUs (AMD EPYC).", "PBEsol single point without a core hole, in VASP, from a semilocal warm-up (144 atoms): 122 s on 16 vCPUs (AMD EPYC)."]}